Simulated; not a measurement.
{"formula": "In3AsSe3", "space_group": "Cm", "property": "electronic permittivity and Born charges", "method": {"name": "HSE06 perturbation theory, with the ions held, on the structure from r²SCAN+rVV10", "program": "dft", "known_error": "In our tests of HSE06 on 19 crystals without moments, the electronic permittivity was typically 2% from the measured one, and at worst 35% too low."}, "notes": ["The indices and the reflectance, at normal incidence, hold well below the gap and above the vibrations, and the polarisability is by Clausius and Mossotti's relation. A single permittivity is a mean over directions, and the single index and the reflectance follow from the mean electronic permittivity. The principal indices are listed lowest first, and the birefringence is their spread.", "Tensors have x along a and y in the plane of a and b, and a Born tensor is that of the atom at its site's listed position, with a row for each direction of the field. An element's sites are numbered in the structure's order.", "The structure's stability wasn't tested in HSE06."], "caution": "Some of these results are doubtful; see the notes after them.", "values": {"electronic_permittivity": 7.46, "refractive_index": 2.73, "principal_refractive_indices": [2.696, 2.724, 2.772], "birefringence": 0.076, "reflectance_below_the_gap": 0.215, "electronic_polarisability_Å3_per_formula_unit": 33.3, "electronic_permittivity_tensor": [[7.38, 0, -0.07], [0, 7.68, 0], [-0.07, 0, 7.31]], "born_charges_e": [{"site": "In1", "mean": 2.65, "tensor": [[2.36, 0, 0.57], [0, 2.87, 0], [-0.56, 0, 2.72]]}, {"site": "In2", "mean": 2.73, "tensor": [[3.23, 0, -0.12], [0, 2.84, 0], [-0.04, 0, 2.12]]}, {"site": "In3", "mean": 2.7, "tensor": [[2.46, 0, -0.63], [0, 2.82, 0], [0.44, 0, 2.83]]}, {"site": "As", "mean": -2.08, "tensor": [[-1.98, 0, -0.05], [0, -2.3, 0], [0.04, 0, -1.95]]}, {"site": "Se1", "mean": -1.73, "tensor": [[-2.68, 0, 0.2], [0, -0.91, 0], [0.25, 0, -1.61]]}, {"site": "Se2", "mean": -2.08, "tensor": [[-2.37, 0, -0.45], [0, -2.62, 0], [-0.61, 0, -1.24]]}, {"site": "Se3", "mean": -2.19, "tensor": [[-1.02, 0, 0.47], [0, -2.69, 0], [0.48, 0, -2.87]]}]}, "structure": {"cell": {"a": 13.842, "b": 4.151, "c": 7.222, "beta": 100.05}, "sites": [["In", "2a", 0, 0, 0], ["In", "2a", 0.2285, 0, 0.7639], ["In", "2a", 0.488, 0, 0.4961], ["As", "2a", 0.4215, 0, 0.8107], ["Se", "2a", 0.1847, 0, 0.0887], ["Se", "2a", 0.6791, 0, 0.5337], ["Se", "2a", 0.9121, 0, 0.2988]], "relaxed_in": "r²SCAN+rVV10", "starting_structure": "a calculated one from the Materials Project"}, "ground_state": {"method": "r²SCAN+rVV10", "program": "dft", "energy_above_hull_meV_per_atom": 18, "magnetic_order": "none"}, "notes_on_the_results": {"notes": ["Where the gap without exact exchange is narrow or closed, as it is here, HSE06's electronic permittivity can be far off.", "The remaining notes are on the crystal's structure and ground state.", "In r²SCAN+rVV10, a gap as narrow as this crystal's is often half the real one, or less."]}, "run_times": {"this_property": ["HSE06 single point (7 atoms, 48 k-points): 34 s on 16 vCPUs (AMD EPYC).", "HSE06 DFPT permittivity and Born charges with their ground state (7 atoms, 48 k-points, 672-point non-uniform k-mesh for the field's response in a reduced basis, 12-point k-mesh for the exact exchange in that response): 22 min on 32 vCPUs (Intel Xeon).", "Together these used 12 vCPU-hours."]}}